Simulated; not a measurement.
{"formula": "K3NaOsO6", "space_group": "R-3c", "property": "spin–orbit splittings at the band edges", "method": {"name": "r²SCAN with spin–orbit coupling", "program": "dft", "known_error": "In our tests on 11 semiconductors with no atom heavier than tellurium, r²SCAN's split-off energies were typically 5% under the measured ones (in Carrier and Wei, arXiv:cond-mat/0403409), while its gaps are usually too narrow, and its spin splittings have had only one test against measurement (Sakano et al., arXiv:1205.3005)."}, "notes": ["The bands, and so the gap, were made self-consistent with spin–orbit coupling, with no atom moved.", "The crystal has an inversion, which with time reversal keeps every level twofold, so no band's spins are split.", "Coordinates of k are in the reciprocal axes of the conventional cell.", "The remaining notes are on the crystal's structure and ground state.", "The gap in r²SCAN is typically 20 to 30% too narrow, by our tests."], "values": {"r²SCAN_gap_without_the_coupling_eV": 1.72, "r²SCAN_gap_with_the_coupling_eV": 1.63, "valence_top_at": "near k = (0, 0, 1.25)", "conduction_bottom_at": "zone-boundary point k = (0.5, 0.5, 0)", "valence_spin_splitting_meV": 0, "valence_spin_splitting_coefficient_α_eV_Å": 0, "conduction_spin_splitting_meV": 0, "conduction_spin_splitting_coefficient_α_eV_Å": 0}, "structure": {"cell": {"a": 10.171, "c": 11.664}, "sites": [["K", "18e", 0.353, 0, 0.25], ["Na", "6a", 0, 0, 0.25], ["Os", "6b", 0, 0, 0], ["O", "36f", 0.016, 0.1554, 0.407]], "relaxed_in": "r²SCAN", "starting_structure": "a guess, made by putting other elements into another crystal's structure, and relaxing or resizing it with learned potentials"}, "ground_state": {"method": "r²SCAN", "program": "dft", "energy_above_hull_meV_per_atom": 0, "magnetic_order": "none"}, "notes_on_the_results": {"notes": ["Without the coupling, neither edge is a threefold level that lies clear of the other bands, so no split-off energy is given."]}, "run_times": {"this_property": ["r²SCAN+SOC single point with band energies (22 atoms, 32 k-points, with a search for the band edges over many further k-points): 13 s on 16 vCPUs (Intel Xeon)."]}}